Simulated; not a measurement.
{"formula": "YPtSn", "space_group": "Pnma", "property": "plasma frequency and Fermi velocity", "method": {"name": "r²SCAN", "program": "The DFT code and BoltzTraP2 26.3.1", "known_error": "In our tests on 28 metals, its plasma frequencies missed the measured ones by 13% in the median and were mostly too high, most of all in the magnets Fe and FeSn, at 1.7 and 2.6 times the measured."}, "notes": ["BoltzTraP2 interpolated the bands from 2358 irreducible k-points. The sums over the Fermi surface are at 300 K, without spin–orbit coupling. The plasma frequency is Drude's, unscreened. All electrons are taken to have one mean free path λ, which isn't calculated. Correlations that make electrons heavier are left out.", "The remaining notes are on the crystal's structure and ground state.", "A real form can lie above another if it is made at high pressure or temperature. DFT can also misrank two forms, as r²SCAN puts rutile above anatase, and hcp Co above bcc."], "structure": {"cell": {"a": 7.219, "b": 4.542, "c": 7.994}, "sites": [["Y", "4c", 0.0106, 0.25, 0.1966], ["Pt", "4c", 0.2854, 0.25, 0.91], ["Sn", "4c", 0.1787, 0.25, 0.585]], "relaxed_in": "r²SCAN", "starting_structure": "a calculated one from the Materials Project"}, "values": {"plasma_frequency_eV": 3.85, "rms_fermi_velocity_1e5_m_per_s": 5.38, "resistivity_times_mean_free_path_1e-16_ohm_m2": 19.1, "lowest_plasma_frequency_eV": 3.2, "highest_plasma_frequency_eV": 4.72, "resistivity_times_mean_free_path_along_best_axis_1e-16_ohm_m2": 12.3, "resistivity_times_mean_free_path_along_worst_axis_1e-16_ohm_m2": 26.6}, "ground_state": {"method": "r²SCAN", "program": "dft", "energy_above_hull_meV_per_atom": 12, "magnetic_order": "none"}, "notes_on_the_results": {"notes": ["The plasma frequency is 4.72 eV along b, 3.44 along c and 3.20 along a, with a root mean square of 3.85. On their own k-mesh, these sums have 0.43 states per eV and atom at the Fermi level.", "The resistivity times λ is 12.3 × 10⁻¹⁶ Ω m² along b, 26.0 along a and 26.6 along c, with a harmonic mean of 19.1.", "The remaining notes are on the crystal's structure and ground state.", "The crystal lies 12 meV per atom above another structure of this formula, one built by analogy with a form of TbPtSn, in space group P-62m."]}, "run_times": {"this_property": ["r²SCAN single point with band energies, 10 runs (12 atoms, 168 k-points): from 10 s (bands at 60 k-points) to 46 s (bands at 1,179 k-points) on 16 vCPUs, summing to 4.3 min.", "BoltzTraP2, band interpolation and Boltzmann transport, 5 runs (12 atoms, 6 bands): from 4 s (60 irreducible k-points) to 63 s (2,358 irreducible k-points) on 4 vCPUs, summing to 95 s.", "Together these used 76 vCPU-minutes."]}}